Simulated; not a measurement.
{"formula": "SmRh2", "space_group": "Fd-3m", "property": "relaxed structure and ground state", "method": {"name": "PBE", "program": "VASP 6.6.1", "in_general": "The crystal is relaxed with density functional theory in VASP, a plane-wave PAW code, using PBE, a GGA functional, with spin. DFT starts from a learned potential's guess (PET-MAD or PET-OMat) where that lies near the starting structure, and from the starting structure too where the guess goes far. A few collinear magnetic orders are tried wherever a moment survives, and the relaxation keeps the starting symmetry unless such an order lowers it. All this is at 0 K, for perfectly ordered crystals, without zero-point energy, spin–orbit coupling, a Hubbard U or long-range dispersion forces. VASP gives the energies, forces and stresses, and our own optimiser moves the atoms and the cell, with the stress corrected for the finite cutoff.", "caveats": ["Holding 4f in the core can leave false steps in formation energy against La and Lu, which keep it in the valence. We haven't measured them in PBE. A frozen 4f shell overstates the lanthanides' contraction. In our r²SCAN tests against measured cells, insulators' volumes were typically 2% too large with Pr or Nd and 1 to 2% too small with Dy to Tm, against 0.5% too large with Y, La or Lu.", "Our PAW files hold the 4f electrons of Sm in the core, as those of a trivalent ion, so its 4f moments and levels are left out unless a method treats that shell by name."]}, "notes": ["Sm is calculated as trivalent, with its 4f electrons held in the core, so their moment and levels are left out.", "Holding 4f in the core can leave false steps in formation energy against La and Lu, which keep it in the valence. We haven't measured them in PBE. A frozen 4f shell overstates the lanthanides' contraction. In our r²SCAN tests against measured cells, insulators' volumes were typically 2% too large with Pr or Nd and 1 to 2% too small with Dy to Tm, against 0.5% too large with Y, La or Lu."], "values": {"volume_Å3_per_atom": 18.37, "density_g_per_cm3": 10.73, "formation_energy_eV_per_atom": -0.681, "band_gap_eV": 0.0, "magnetic_order_without_4f_moments": "none"}, "structure": {"origin_choice": 2, "cell": {"a": 7.611}, "sites": [["Sm", "8a", 0.125, 0.125, 0.125], ["Rh", "16d", 0.5, 0.5, 0.5]], "relaxed_in": "PBE", "starting_structure": "a measured one from the Crystallography Open Database", "before_relaxation": {"space_group": "Fd-3m", "origin_choice": 2, "cell": {"a": 7.54}, "sites": [["Sm", "8a", 0.125, 0.125, 0.125], ["Rh", "16d", 0.5, 0.5, 0.5]]}}, "measured": ["Measured at an unlisted temperature: a = 7.540 Å (Zeitschrift für Metallkunde 64, 197, 1973; COD 1538084). The relaxed volume is 2.9% larger."], "notes_on_the_results": {"notes": ["Relaxed SmRh₂: space group Fd-3m, 6 atoms in the primitive cell, 18.37 Å³ per atom, 10.73 g/cm³", "Neighbours: Sm has 12 Rh at 3.16 Å and 4 Sm at 3.30 Å. Rh has 6 Rh at 2.69 Å and 6 Sm at 3.16 Å [icosahedron].", "Formation energy: −0.681 eV per atom, from rhombohedral Sm (space group R-3m) and fcc Rh (space group Fm-3m).", "Magnetism: no moments. No lower state came from starting with parallel spins. Sm's 4f moment is left out, since its 4f electrons are held in the core.", "Band gap (PBE): none, so it is a metal. The density of states at the Fermi level, averaged over about 0.1 eV, is 0.50 per eV per atom."]}, "run_times": {"this_calculation": ["The learned potential PET-OMat, first guess at the structure, which DFT may not use (6 atoms): 7 s on 4 vCPUs (AMD EPYC).", "VASP, PBE single point, 4 runs (6 atoms): from 18 s (6×6×6 k-mesh, light settings) to 29 s (6×6×6 k-mesh, spin-polarised, light settings) on 16 vCPUs, summing to 94 s.", "The learned potential PET-OMat, finite-difference Hessian to precondition DFT's relaxation (6 atoms): 11 s on 4 vCPUs (AMD EPYC).", "VASP, PBE relaxation (6 atoms, 6×6×6 k-mesh, 2 steps): 35 s on 16 vCPUs (Intel Xeon).", "VASP, PBE single point with band energies (6 atoms, 432 k-points, bands at 45 k-points): 33 s on 16 vCPUs (AMD EPYC).", "Together these used 44 vCPU-minutes."]}}